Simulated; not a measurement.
{"formula": "Sc5AgGa2", "space_group": "I4/mcm", "property": "relaxed structure and formation energy", "method": {"name": "r²SCAN", "program": "dft", "known_error": "On alloys and other crystals with few anions or none in our tests, it missed measured formation enthalpies by 0.05 eV per atom and volumes by 1.5% on average. Its competing phases and elements may have used any of our builds. Put on one zero, their energies agreed within 0.13 meV per atom in nine of ten, but about one magnetic run in fifty ended in another state."}, "notes": ["A learned potential took the relaxation's first steps, and DFT finished it. No distortion of lower symmetry was looked for, except any that an order of spins or orbitals brings, so the crystal may be unstable against one.", "The hull is built from a list of measured and predicted phases of these elements, in the same method. Most of those were relaxed by a learned potential and then loosely by DFT, which in a few left the potential's cell as it was.", "In our tests the cohesive energies of 22 transition metals missed by 0.4 eV per atom on average, and a compound carries its elements' errors in proportion.", "The states at the Fermi level are averaged over about 0.1 eV.", "A label such as Sc1 counts that element's sites, in the structure's order.", "The formation energy is relative to hcp Sc (ferromagnetic in r²SCAN, unlike the real metal; the moments lower that metal by about 40 meV per Sc atom), fcc Ag and α-Ga.", "Our list of phases has no other structure of this formula, so none was compared."], "structure": {"cell": {"a": 7.095, "c": 13.488}, "sites": [["Sc", "4c", 0, 0, 0], ["Sc", "16l", 0.1682, 0.6682, 0.1457], ["Ag", "4a", 0, 0, 0.25], ["Ga", "8h", 0.3733, 0.8733, 0]], "relaxed_in": "r²SCAN", "before_relaxation": {"source": "a calculated one from the Alexandria database", "space_group": "I4/mcm", "cell": {"a": 7.133, "c": 13.448}, "sites": [["Sc", "4c", 0, 0, 0], ["Sc", "16l", 0.1661, 0.6661, 0.1465], ["Ag", "4a", 0, 0, 0.25], ["Ga", "8h", 0.3713, 0.8713, 0]]}}, "values": {"formation_energy_eV_per_atom": -0.436, "energy_above_hull_meV_per_atom": 39, "cohesive_energy_eV_per_atom": 4.02, "band_gap_eV": 0.0, "states_at_fermi_level_per_eV_per_atom": 0.9, "unenhanced_sommerfeld_coefficient_mJ_per_K2_per_mol_of_atoms": 2.12, "density_g_per_cm3": 4.62, "volume_Å3_per_atom": 21.22, "magnetic_order": "none", "dimensions_of_bonding": 3, "is_polar": false, "nearest_neighbours_Å": {"Ga–Ga": 2.54, "Sc–Ga": 2.8, "Sc–Ag": 2.99}, "neighbours": {"Sc1": "4 Ga at 2.80 Å, 8 Sc at 3.29 Å and 2 Ag at 3.37 Å", "Sc2": "3 Ga (1 at 2.85 and 2 at 2.89 Å), 2 Ag at 2.99 Å and 10 Sc at 3.26 to 3.73 Å", "Ag": "10 Sc (8 at 2.99 and 2 at 3.37 Å)", "Ga": "1 Ga at 2.54 Å and 8 Sc (2 at 2.80, 2 at 2.85 and 4 at 2.89 Å)"}, "lowest_mixture_of_other_formulas": [{"formula": "Sc3Ga2", "space_group": "I4/mcm", "share_of_atoms": 0.625, "formation_energy_eV_per_atom": -0.643, "structure_is_from": "the Materials Project"}, {"formula": "Sc2Ag", "space_group": "Fd-3m", "share_of_atoms": 0.375, "formation_energy_eV_per_atom": -0.195, "structure_is_from": "Alexandria"}], "energy_above_that_mixture_meV_per_atom": 39}, "notes_on_the_results": {"notes": ["No lower state came from starting with parallel or opposed spins."]}, "run_times": {"relaxation_and_ground_state": ["The learned potential PET-MAD, first guess at the structure, which DFT may not use (16 atoms): 18 s on 4 vCPUs (AMD EPYC).", "r²SCAN single point, 10 runs (16 atoms): from 9 s (5×5×5 k-mesh, light settings) to 92 s (5×5×5 k-mesh, spin-polarised, light settings) on 4 vCPUs, summing to 6.1 min.", "r²SCAN single point, 9 runs (spin-polarised, light settings): from 8 s (16 atoms, 5×5×5 k-mesh) to 38 s (32 atoms, 64 k-points) on 16 vCPUs, summing to 3.4 min.", "r²SCAN relaxation (16 atoms, 147 k-points, 5 steps): 10 s on 16 vCPUs (AMD EPYC).", "r²SCAN single point with band energies (16 atoms, 147 k-points, bands at 70 k-points): 12 s on 16 vCPUs (AMD EPYC).", "Together these used 85 vCPU-minutes."]}}